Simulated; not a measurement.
{"formula": "LaVO4", "space_group": "P2_1/c", "property": "point defect", "of": {"defect": "V on La's site"}, "method": {"name": "DD-RSH-CAM supercell at one k-point, with the atoms held where r²SCAN left them after a search in PBEsol, and corrected for its size", "program": "Our DFT code for the hybrid's energies, with VASP 6.6.1 for the search and the defect's orbitals, our DFT code for the band gap and the permittivities, and pydefect 0.10.1 for the correction", "known_error": "This sort of defect wasn't checked systematically, but donors' levels deeper than 0.1 eV were 0.4 eV from measured ones on average, and anion vacancies' 0.2 eV. Those checks against measurement, and any on this hybrid's levels in the notes, took its energies from VASP, and weren't repeated with our DFT code's, which are used here."}, "notes": ["Charges from +3 to −2 were calculated, in a supercell of 72 atoms whose images lie 9.9 Å apart. There, at one mean-value k-point, away from Γ, VASP relaxed 35 defect structures with PBEsol, and then, with r²SCAN, the best at each charge that the defect held. A relaxation stops, often at its first step in the second functional, once it is predicted to gain under 4 meV more in the first or 8 meV in the second, and that gain is counted. One that runs out of steps may have up to 50 meV left. The size correction (after Kumagai and Oba) uses a static permittivity of 13.4 to 18.7 by axis.", "Where V has a partly filled d or f shell, its levels are less sure, since its structures and spins come from semilocal functionals, and a hybrid too can misplace such a shell.", "Only the nearest neighbours are listed, so longer bonds may be left out.", "The remaining notes are on the crystal's structure and ground state.", "A real form can lie above another if it is made at high pressure or temperature. DFT can also misrank two forms, as r²SCAN puts rutile above anatase, and hcp Co above bcc.", "In our tests on thirteen oxides of pentavalent V, the gap in r²SCAN was from 13% narrower than the measured one to 30% wider, and more often wider."], "caution": "Some of these results are doubtful; see the notes after them.", "structure": {"cell": {"a": 6.724, "b": 7.29, "c": 8.4, "beta": 125.73}, "sites": [["La", "4e", 0.1756, 0.1564, 0.2781], ["V", "4e", 0.3138, 0.6649, 0.1988], ["O", "4e", 0.1116, 0.6562, 0.6141], ["O", "4e", 0.1814, 0.0016, 0.7541], ["O", "4e", 0.3424, 0.6054, 0.0181], ["O", "4e", 0.391, 0.2202, 0.1183]], "relaxed_in": "r²SCAN", "starting_structure": "a measured one from the Crystallography Open Database"}, "values": {"host_band_gap_eV": 6.69, "stable_charges": [3, 2, 0, -1, -2], "transition_levels": [{"charges": "+3/+2", "above_valence_band_eV": 1.17, "below_conduction_band_eV": 5.52}, {"charges": "+2/0", "above_valence_band_eV": 2.7, "below_conduction_band_eV": 3.99}, {"charges": "0/-1", "above_valence_band_eV": 4.39, "below_conduction_band_eV": 2.3}, {"charges": "-1/-2", "above_valence_band_eV": 5.19, "below_conduction_band_eV": 1.5}]}, "ground_state": {"method": "r²SCAN", "program": "our DFT code", "energy_above_hull_meV_per_atom": 10, "magnetic_order": "none"}, "notes_on_the_results": {"notes": ["VASP then ran DD-RSH-CAM on six of the defect's structures and on the perfect cell, with the atoms held. Those are the states that were stable in r²SCAN or might become so, with any other spin that lay lowest in PBEsol but that neither of the two could hold, and the hybrid hasn't tested any other charge. The valence-band top is the perfect cell's highest level, moved by r²SCAN's step from its k-point to the true top, and the gap of 6.7 eV is DD-RSH-CAM's by our DFT code. DD-RSH-CAM's share of exact exchange falls from 100% at short range to 24% at long range, which is the inverse of the crystal's electronic permittivity, and is half way between at 0.3 Å. Where a band edge is made of d levels whose shell isn't full, DD-RSH-CAM's gap can be far too wide: by 1 to 3 eV in the monoxides from MnO to NiO (Liu et al., 2020, J. Phys.: Condens. Matter 32, 015502). In our tests it is 0.7 eV too wide in TiO₂, whose shell is empty, and in LiCoO₂, whose cobalt has no moment, it is 6.5 eV where HSE06 gives 4.2. Our DFT code then ran each of VASP's DD-RSH-CAM supercells again, with its own PAW files, starting from VASP's spins, and sought no other spin. The hybrid's energies and forces, the potentials for its size corrections and the perfect cell's levels are all our DFT code's. VASP's runs give only the shapes and heights of the defect's orbitals, which decide whether a state counts, and the atoms' shares of the spin.", "As the Fermi level rises through the gap, the defect's charge goes from +3 to +2, then 0, then −1, then −2. (+3/+2) lies 1.17 eV above the valence-band top and 5.52 eV below the conduction-band bottom. (+2/0) lies 2.70 eV above the valence-band top and 3.99 eV below the conduction-band bottom. It takes more than one electron at once (negative U), and there the charge +1 lies 0.18 eV higher. (0/−1) lies 4.39 eV above the valence-band top and 2.30 eV below the conduction-band bottom. (−1/−2) lies 5.19 eV above the valence-band top and 1.50 eV below the conduction-band bottom.", "At a charge of +2, it has 5 O at 1.57 to 2.02 Å, where La had 9 O at 2.50 to 2.91 Å (of which 4 O are now 3.43 to 3.77 Å away), and lies 1.1 Å off the site, and one O atom has moved 2.6 Å towards the defect's site. At a charge of +3, with one unpaired electron and 60% of the atoms' spin on one O, it has 5 O at 1.58 to 2.00 Å, where La had 9 O at 2.50 to 2.91 Å (of which 4 O are now 3.40 to 3.79 Å away), and lies 1.1 Å off the site, and one O atom has moved 2.8 Å towards the defect's site. At a charge of 0, with two unpaired electrons and 95% of the atoms' spin on one V, it has 6 O at 1.98 to 2.24 Å, where La had 9 O at 2.50 to 2.91 Å (of which 3 O are now 3.14 to 3.68 Å away), and lies 0.7 Å off the site. At a charge of −1, with three unpaired electrons and 90% of the atoms' spin on one V, it has 5 O at 1.96 to 2.15 Å, where La had 9 O at 2.50 to 2.91 Å (of which 4 O are now 3.07 to 3.45 Å away), and lies 0.8 Å off the site. At a charge of −2, with two unpaired electrons and 67% of the atoms' spin on one V, it has 5 O at 2.01 to 2.14 Å, where La had 9 O at 2.50 to 2.91 Å (of which 4 O are now 3.10 to 3.71 Å away), and lies 0.9 Å off the site.", "At a charge of +3, DD-RSH-CAM leaves a force of 4.8 eV/Å, net of any in the perfect cell, on an atom, so that state might gain up to some tenths of an eV by relaxing.", "In r²SCAN another spin lay about as low at a charge of −2. The hybrid may not have been run with that spin, so such a charge may be more stable than it seems here.", "In the study in r²SCAN, the last hole at a charge of +3 is bound hardly more deeply, if at all, than one that traps itself in the perfect crystal, which gains 0.49 eV with its self-interaction avoided. So it may belong or pass to the host, and that charge may not be stable. In the study in r²SCAN, the last electron at a charge of −2 is bound hardly more deeply, if at all, than one that traps itself in the perfect crystal, which gains 0.87 eV with its self-interaction avoided. So it may belong or pass to the host, and that charge may not be stable.", "The remaining notes are on the crystal's structure and ground state.", "The crystal lies 10 meV per atom above another structure of this formula, one from the Materials Project in space group I4_1/amd."]}, "run_times": {"this_property": ["Our DFT code, r²SCAN DFPT permittivity and Born charges with their ground state (24 atoms, 36 k-points, further k-points of its own for the field's response): 12 s on 16 vCPUs (AMD EPYC).", "Our DFT code, RPA@r²SCAN dielectric matrix at one q-point with its ground state (24 atoms, 2 k-points, 1,394 empty bands, 150 eV screening cutoff): 39 s on 16 vCPUs (AMD EPYC).", "Our DFT code, DD-RSH-CAM single point (24 atoms, 20 k-points): 60 s on 16 vCPUs (AMD EPYC).", "Our DFT code, DD-RSH-CAM's screened stand-in single point with band energies (24 atoms, 20 k-points, bands at 3 k-points): 3.0 min on 16 vCPUs (AMD EPYC).", "Our DFT code, r²SCAN single point (24 atoms, 36 k-points): 26 s on 4 vCPUs (Intel Xeon).", "Our DFT code, HSE06 single point with band energies (24 atoms, 20 k-points, bands at 3 k-points): 2.5 min on 16 vCPUs (AMD EPYC).", "Our DFT code, r²SCAN single point with band energies (24 atoms, 60 k-points, bands at 4 k-points): 11 s on 16 vCPUs (AMD EPYC).", "Our DFT code, r²SCAN DFPT Γ-point phonons, permittivity and Born charges with their ground state (24 atoms, 36 k-points, further k-points of its own for the field's response): 1.7 min on 16 vCPUs (AMD EPYC).", "pydefect, finite-size charge corrections, 42 runs: 2 to 4 s each on 4 vCPUs, summing to 1.7 min.", "Our DFT code, DD-RSH-CAM single point of a supercell, 7 runs (72 atoms, 1 k-point): from 4.1 min to 49 min (spin-polarised) on 4 vCPUs (Intel Xeon), summing to 2.5 h.", "Its runs, timed or not, include those on the perfect crystal, and the semilocal search for the defect's structures."]}}